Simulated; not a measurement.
{"formula": "Ti12Ga3Al", "space_group": "P4/mmm", "property": "a calculation that gave no result", "of": {"calculation": "magnetocrystalline anisotropy", "settings": {"functional": "r2SCAN", "self-consistent": false}}, "method": {"name": "magnetocrystalline anisotropy, for the crystal as relaxed in r²SCAN", "program": "dft"}, "caution": "The crystal's structure or ground state is in some doubt; see the notes after the results.", "structure": {"cell": {"a": 4.035, "c": 15.999}, "sites": [["Ti", "1a", 0, 0, 0], ["Ti", "1b", 0, 0, 0.5], ["Ti", "2g", 0, 0, 0.2481], ["Ti", "4i", 0, 0.5, 0.1245], ["Ti", "4i", 0, 0.5, 0.3737], ["Ga", "1c", 0.5, 0.5, 0], ["Ga", "2h", 0.5, 0.5, 0.249], ["Al", "1d", 0.5, 0.5, 0.5]], "relaxed_in": "r²SCAN", "starting_structure": "a calculated one from the Alexandria database"}, "ground_state": {"method": "r²SCAN", "program": "dft", "energy_above_hull_meV_per_atom": 15, "magnetic_order": "antiferromagnetic"}, "notes_on_the_results": {"notes": ["The anisotropy is not settled, since the spins' response to spin–orbit coupling could not be solved.", "The remaining notes are on the crystal's structure and ground state.", "DFT often gives a metal weak moments that the real one lacks, so this one's may not be real."]}, "run_times": {"this_calculation": ["r²SCAN single point with force-theorem magnetic anisotropy, stopped by an error (16 atoms, 243 k-points, spin-polarised): 79 s on 16 vCPUs (AMD EPYC)."]}}